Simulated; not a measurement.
{"material": "amorphous Co₈₁Hf₁₀Ta₉", "nominal_atomic_percent": {"Co": 81.0, "Hf": 10.0, "Ta": 9.0}, "how_its_cells_were_made": "The learned potential PET-OMat-S 1.0 cooled 4 melts of about 100 atoms (starting temperature 1800 to 2300 K) at 15 to 18 K/ps, with its pressure corrected to DFT's, to 45% of their starting temperature, and then to 300 K in a few ps. VASP, in r²SCAN at one k-point, with collinear spin from a ferromagnetic start, then relaxed each glass's atoms and volume at 0 K. So fast a quench leaves more disorder than a real glass has, and the composition may really crystallise or unmix.", "cell": "Number 4 of 4. One cell's values scatter about the glass's.", "atoms_in_the_cell": {"Co": 81, "Hf": 10, "Ta": 9}, "structure": {"method": "A learned potential's quench, relaxed in r²SCAN by VASP.", "cubic_cell_side_angstrom": 10.764, "positions_angstrom": {"Co": [[3.24, 4.68, 0.95], [8.39, 8.18, 1.37], [0.25, 4.3, 7.94], [2.9, 1.35, 6.87], [3.78, 7.27, 6.15], [0.91, 5.53, 10.48], [1.32, 3.27, 0.76], [8.62, 1.89, 10.0], [8.14, 10.35, 2.63], [3.31, 9.22, 0.07], [7.54, 1.36, 7.54], [9.82, 8.39, 10.28], [4.95, 6.83, 4.19], [4.37, 3.14, 6.1], [10.07, 3.82, 10.23], [3.59, 2.64, 10.69], [6.94, 0.16, 9.68], [8.48, 8.08, 6.82], [1.94, 9.13, 1.92], [6.16, 0.82, 3.55], [6.61, 7.68, 2.82], [2.3, 0.72, 0.59], [9.24, 5.19, 6.23], [10.53, 4.65, 1.89], [4.86, 1.85, 1.83], [1.26, 7.83, 10.14], [4.18, 8.27, 2.32], [6.25, 2.47, 9.9], [4.77, 0.61, 10.66], [1.2, 10.59, 7.63], [8.67, 10.24, 0.22], [5.04, 7.42, 8.12], [5.28, 0.95, 8.22], [2.64, 8.79, 8.46], [6.74, 2.93, 3.03], [3.08, 0.27, 9.07], [4.75, 6.01, 1.97], [3.95, 2.77, 8.48], [6.89, 6.12, 0.92], [3.12, 9.34, 4.21], [8.62, 6.13, 2.6], [10.37, 9.62, 1.84], [9.19, 6.12, 0.25], [2.19, 2.56, 4.77], [0.27, 2.73, 3.32], [6.09, 3.59, 7.8], [3.87, 0.97, 4.34], [7.15, 5.8, 7.46], [5.66, 3.9, 1.06], [8.7, 1.79, 3.47], [1.64, 0.1, 5.33], [1.85, 4.67, 2.9], [0.76, 10.16, 10.07], [3.86, 10.6, 2.26], [10.53, 6.26, 3.94], [3.07, 5.11, 5.39], [2.48, 4.34, 9.37], [5.13, 7.54, 0.15], [1.54, 0.37, 3.06], [7.16, 1.31, 1.18], [10.29, 9.72, 6.04], [7.63, 4.78, 9.73], [3.24, 6.7, 9.67], [1.74, 8.65, 6.18], [2.24, 3.56, 7.05], [10.56, 7.29, 5.97], [6.63, 5.17, 3.26], [5.52, 5.37, 5.86], [4.09, 5.12, 7.61], [5.01, 9.42, 9.28], [2.63, 6.9, 1.18], [5.57, 9.4, 4.1], [7.73, 6.27, 4.96], [0.12, 8.47, 8.09], [0.67, 8.82, 3.99], [2.62, 2.27, 2.36], [5.59, 1.2, 5.93], [9.14, 4.14, 3.88], [6.78, 9.66, 7.63], [10.17, 0.13, 3.94], [6.33, 7.95, 5.9]], "Hf": [[10.4, 1.78, 6.06], [7.84, 10.64, 5.46], [4.35, 3.88, 3.6], [8.26, 3.76, 1.28], [7.22, 3.27, 5.45], [0.97, 2.02, 9.12], [10.31, 1.31, 1.23], [4.24, 9.81, 6.58], [7.34, 7.92, 9.56], [1.76, 6.35, 7.55]], "Ta": [[6.06, 9.71, 1.23], [2.37, 6.93, 3.88], [0.67, 4.53, 5.27], [0.19, 7.19, 1.75], [5.23, 5.18, 9.76], [8.97, 8.31, 4.0], [9.64, 6.25, 8.56], [9.26, 10.48, 8.35], [8.75, 3.43, 8.02]]}}, "density": {"method": "The volume that VASP's r²SCAN gave after the learned potential's quench.", "known_error": "Against 31 measured amorphous metals it was 3% high on average, and its root-mean-square error in a change was 9%.", "g_per_cm3": 10.9}}